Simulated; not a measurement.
{"formula": "MnS", "space_group": "Fm-3m", "property": "the band gap in LAK, TASK, mTASK or HLE17, semilocal stand-ins for a hybrid", "method": {"name": "a meta-GGA made for gaps, starting from the crystal as relaxed in r²SCAN", "program": "VASP 6.6.1", "settings": {"functional": "LAK"}, "run_in": "LAK", "in_general": "Each meta-GGA is self-consistent on the ground state's structure and magnetic order, without spin–orbit coupling. Against measured gaps, our mean signed errors for s–p semiconductors and for insulators over 4.5 eV were: TASK +0.1 and −0.5 eV, mTASK +0.4 and +0.5, LAK −0.2 and −2.4, HLE17 −0.3 and −1.7, and r²SCAN −0.6 and −2.5. All were low for oxides with empty d shells, and TASK averaged −0.7 in oxides and fluorides. VASP gives the levels, and our own scripts find the band edges. Any check in GPAW calls Libxc through a wrapper of our own for LAK and HLE17, and makes some of its PAW files afresh."}, "structure": {"cell": {"a": 5.169}, "sites": [["Mn", "4a", 0, 0, 0], ["S", "4b", 0.5, 0.5, 0.5]], "relaxed_in": "r²SCAN", "starting_structure": "a measured one from the Crystallography Open Database"}, "values": {"band_gap_in_LAK_in_eV": 2.06, "excess_of_the_least_direct_gap_over_the_band_gap_in_LAK_in_eV": 0.38}, "notes_on_the_results": {"notes": ["Band gap in LAK, by VASP, on the structure and in the magnetic order that r²SCAN gave: 2.06 eV, indirect. The least direct gap is 2.45 eV. That is in the zone of the magnetic cell, which is twice as large as the crystal's primitive cell and folds its bands.", "Band gap in r²SCAN itself, by our DFT code in the ground state: 1.71 eV, indirect.", "Moments within atomic spheres in LAK: Mn 4.34 μB (r²SCAN has 4.30)."]}, "run_times": {"this_calculation": ["VASP, LAK ground state and band-edge search, including its r²SCAN start (4 atoms, 196 k-points, spin-polarised): 97 s on 16 vCPUs (Intel Xeon)."]}}